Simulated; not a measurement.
{"formula": "CsTl5Bi2", "space_group": "Immm", "property": "relaxed structure and formation energy", "method": {"name": "r²SCAN+rVV10", "program": "our DFT code"}, "notes": ["A learned potential took the relaxation's first steps, and DFT finished it. No distortion of lower symmetry was looked for, except any that an order of spins or orbitals brings, so the crystal may be unstable against one.", "The values with spin–orbit coupling rest on a further run, with no atom moved. All the others leave it out. In our tests on six compounds, our DFT code and VASP differed by 0.01 eV per atom on average in the coupling's effect on the formation energy.", "The hull is built from a list of measured and predicted phases of these elements, in the same method. Most of those were relaxed by a learned potential and then loosely by DFT, which in a few left the potential's cell as it was.", "Without spin–orbit coupling, which lowers free atoms of Tl, Pb, Bi and Po, the cohesive energy is too high.", "The states at the Fermi level are averaged over about 0.1 eV.", "A label such as Tl1 counts that element's sites, in the structure's order.", "The formation energy is relative to bcc Cs, hcp Tl and rhombohedral Bi.", "Our list of phases has no other structure of this formula, so none was compared."], "structure": {"cell": {"a": 4.491, "b": 9.235, "c": 13.772}, "sites": [["Cs", "2a", 0, 0, 0], ["Tl", "2d", 0.5, 0, 0.5], ["Tl", "8l", 0, 0.1922, 0.3606], ["Bi", "4j", 0.5, 0, 0.2479]], "relaxed_in": "r²SCAN+rVV10", "before_relaxation": {"source": "a calculated one from the Alexandria database", "space_group": "Immm", "cell": {"a": 4.702, "b": 9.495, "c": 13.742}, "sites": [["Cs", "2a", 0, 0, 0], ["Tl", "2d", 0.5, 0, 0.5], ["Tl", "8l", 0, 0.1893, 0.3572], ["Bi", "4j", 0.5, 0, 0.2473]]}}, "values": {"formation_energy_eV_per_atom": -0.119, "energy_above_hull_meV_per_atom": 51, "cohesive_energy_eV_per_atom": 2.32, "band_gap_eV": 0.0, "states_at_fermi_level_per_eV_per_atom": 0.4, "unenhanced_sommerfeld_coefficient_mJ_per_K2_per_mol_of_atoms": 0.95, "density_g_per_cm3": 9.15, "volume_Å3_per_atom": 35.7, "magnetic_order": "none", "formation_energy_with_spin_orbit_eV_per_atom": -0.138, "band_gap_with_spin_orbit_eV": 0.0, "states_at_fermi_level_with_spin_orbit_per_eV_per_atom": 0.45, "dimensions_of_bonding": 3, "is_polar": false, "nearest_neighbours_Å": {"Tl–Bi": 3.21, "Tl–Tl": 3.45, "Cs–Bi": 4.09}, "neighbours": {"Cs": "4 Bi at 4.09 Å, 10 Tl (8 at 4.10 and 2 at 4.62 Å) and 2 Cs at 4.49 Å", "Tl1": "8 Tl at 3.45 Å, 2 Bi at 3.47 Å and 2 Cs at 4.62 Å [2 more Tl at 4.49 Å]", "Tl2": "3 Bi (1 at 3.21 and 2 at 3.26 Å), 6 Tl at 3.45 to 3.93 Å and 2 Cs at 4.10 Å", "Bi": "7 Tl (2 at 3.21, 4 at 3.26 and 1 at 3.47 Å) and 2 Cs at 4.09 Å"}, "lowest_mixture_of_other_formulas": [{"formula": "Tl3Bi", "space_group": "P6_3/mmc", "share_of_atoms": 0.5, "formation_energy_eV_per_atom": -0.031, "structure_is_from": "the Materials Project"}, {"formula": "CsTl2Bi", "space_group": "P2_1/m", "share_of_atoms": 0.5, "formation_energy_eV_per_atom": -0.31, "structure_is_by_analogy": true}], "energy_above_that_mixture_meV_per_atom": 51}, "notes_on_the_results": {"notes": ["The relaxed crystal is itself among the listed phases, one from Alexandria.", "No lower state came from starting with parallel or opposed spins."], "on_the_method": {"known_error": "On compounds with a large volume per atom in our tests, it missed measured formation enthalpies by 0.06 eV per atom and volumes by 1.7% on average. Its competing phases and elements may have used any of our builds. Put on one zero, their energies agreed within 0.13 meV per atom in nine of ten, but about one magnetic run in fifty ended in another state."}}, "run_times": {"relaxation_and_ground_state": ["The learned potential PET-MAD, first guess at the structure, which DFT may not use (8 atoms): 5 s on 4 vCPUs (AMD EPYC).", "Our DFT code, r²SCAN+rVV10 single point, 6 runs (8 atoms): from 19 s (144 k-points, light settings) to 38 s (135 k-points, spin-polarised, light settings) on 4 vCPUs (Intel Xeon), summing to 2.6 min.", "Our DFT code, r²SCAN+rVV10 single point, 4 runs (16 atoms, 72 k-points, spin-polarised, light settings): 10 to 23 s each on 16 vCPUs (Intel Xeon), summing to 62 s.", "Our DFT code, r²SCAN+rVV10 relaxation, 2 runs (8 atoms): 12 s (135 k-points, 6 steps) and 19 s (324 k-points, 5 steps) on 16 vCPUs (Intel Xeon).", "Our DFT code, r²SCAN+rVV10 single point with band energies (8 atoms, 144 k-points, bands at 135 k-points): 9 s on 16 vCPUs (Intel Xeon).", "Our DFT code, r²SCAN+rVV10 single point with density of states (8 atoms, 135 k-points, 1,080-point k-mesh for the density of states): 16 s on 16 vCPUs (Intel Xeon).", "Our DFT code, r²SCAN+rVV10+SOC single point with density of states (8 atoms, 135 k-points, 1,080-point k-mesh for the density of states): 42 s on 16 vCPUs (Intel Xeon).", "Together these used 53 vCPU-minutes."]}}